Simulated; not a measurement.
{"what": "The passage of one Sc atom through monolayer 1H-MoTe₂ with no defect.", "series": ["Metals through monolayer 1H-MoTe₂ with no defect (the metal changes)", "Sc through openings in monolayer 1H-MoTe₂ (the opening changes)", "Sc through sheets with no defect (the sheet changes)"], "method": "Plane-wave PAW DFT in our DFT code, with a smooth cutoff about 450 eV, Gaussian smearing of 0.01 eV, a dipole correction and a search for lower electronic states at each minimum and top. Structures, and every value that names no other method, are from r²SCAN+rVV10 on Γ alone, at its own lattice constant. The values of HSE06+rVV10, rev-vdW-DF2, RPBE are single points at those structures, and not their own minima or saddles. HSE06's rVV10 has our DFT code's own fitted damping. RPBE has no dispersion. Each value under energies includes the change that r²SCAN+rVV10 gave on a Γ-centred 3×3 k-mesh. The periodic cell is neutral, with one guest, and the sheet free-standing, with no substrate, metal film or field. Energies are static, with no zero-point or thermal terms, and with collinear spin and no spin–orbit coupling.", "search": "The learned potential PET-MAD-S 1.6 proposed the structures: it dropped the atom on up to ten spots of each face (or of one, where they're alike) and put it at 16 random places in the sheet, all within 2.6 Å of the cell's middle, and relaxed 7 ways through, of which 3 had their minima relaxed in DFT. The minima and tops given here were then relaxed in r²SCAN+rVV10, with every atom free and the cell fixed, the tops by a climbing elastic band. The atom was also dropped on any of the usual sites that those lacked in r²SCAN+rVV10 itself. The path is the lowest over all those hops, which may be joined through copies by symmetry. Hops that looked far lower than the highest weren't climbed. No search was made for a path on which one of the sheet's atoms goes on in the guest's place, so a lower route may exist.", "lab_check": "The barriers are unchecked, as we found no measured one for a metal's passage through a known opening. Against related measurements, mostly on supported sheets or bulk crystals, r²SCAN+rVV10 missed two of our marks. Taking a top under the free atom's energy plus 0.3 eV as passable, it gave 4 of 5 reported outcomes (3 of them inferred with DFT's help), but not the only one that was blocked, Au at bilayer silica. For K on graphene it gave a binding 46% (0.46 eV) stronger, and a height just over 7% lower, than those on graphite, against marks of 25% and 7%. It met our marks on 6 bond lengths in graphene's holes (1.2% off on average; 4 are EXAFS fits of N-doped carbon powders) and on adatoms' sites and magnetism (5 of 6 right, but not Co's site).", "known_errors": "The search can miss a lower path or minimum. A second one, with other random starts and twice the effort, moved 5 of 58 random cases' barriers by over 0.1 eV: one down by 0.4 eV (53%), and four up by 8 to 14%. Another learned potential led DFT to a barrier over 0.1 eV lower in 2 of 27 (by 4 to 5%), and to such a deeper minimum in 1 of 28 (by 7% of its binding). Cells about twice as large moved 10 barriers by 0.05 eV on average (1.5% of their mean, but 45% of the smallest), and their binding energies by up to 7%, though the cases that depend most on the k-mesh weren't among them. In 4 cases VASP, on the same structures, differed by up to 0.02 eV in the barrier (at most 8%) and up to 0.13 eV in the binding energy (29% of that one).", "definitions": "A minimum counts if the guest has pulled none of the sheet's atoms from its place, or else only where no other was found. A landing is the lowest such one that an atom dropped from that side relaxed into, which can lie within the sheet, or at which the proposed paths stopped at over 2.3 Å from the middle on that side, if the way from there has the same top. A barrier is the path's top over that landing, so it leaves out the energy to get away again afterwards. The binding energy is the free atom's and the empty sheet's, less that of the deepest minimum that counts, which needn't lie on the path. A height is over the sheet's middle plane, as that lies about the atom. The solid metal is hcp Sc.", "empty_sheet": {"cell": "Mo21Te42", "unstrained_lattice_constant_A": 3.54, "faces_are_alike": true, "widest_straight_channel_radius_to_the_nuclei_A": 2.04, "cell_moment_muB": {"r²SCAN+rVV10": 0.0, "HSE06+rVV10": 0.0, "rev-vdW-DF2": 0.0, "RPBE": 0.0}, "highest_filled_and_lowest_empty_level_from_the_upper_vacuum_eV": {"r²SCAN+rVV10": [-5.07, -3.9], "HSE06+rVV10": [-5.31, -3.77]}}, "free_atom_moment_muB": {"r²SCAN+rVV10": 1.0, "HSE06+rVV10": 1.0, "rev-vdW-DF2": 1.0, "RPBE": 1.0}, "outcome": "A trap lies on the path, out of which the atom has to climb about 2.6 eV in r²SCAN+rVV10, more than the barrier from above. In r²SCAN+rVV10 the cell's moment is 3 μB at the upper landing and 1 at the top, so the barrier assumes that the spin changes freely on the way. In its deepest minimum the guest has taken the site of one Mo, which it has pushed 1.9 Å away. That minimum still counts, as that atom keeps at least half of its bonds.", "energies": {"barrier_from_above_eV": {"r²SCAN+rVV10": 0.7, "HSE06+rVV10": 0.5, "rev-vdW-DF2": 0.68, "RPBE": 0.75}, "binding_energy_eV": {"r²SCAN+rVV10": 3.66, "HSE06+rVV10": 3.9, "rev-vdW-DF2": 3.45, "RPBE": 2.73}, "top_over_the_free_atom_eV": {"r²SCAN+rVV10": -1.15, "HSE06+rVV10": -1.08, "rev-vdW-DF2": -1.03, "RPBE": -0.44}, "top_over_the_deepest_minimum_eV": {"r²SCAN+rVV10": 2.51, "HSE06+rVV10": 2.82, "rev-vdW-DF2": 2.42, "RPBE": 2.29}, "deepest_minimum_over_the_solid_metal_eV": {"r²SCAN+rVV10": 0.53}, "top_over_the_solid_metal_eV": {"r²SCAN+rVV10": 3.04}}, "agreement": {"barrier_from_above": "The 4 functionals span 0.25 eV (36% of r²SCAN+rVV10's value), and agree on the sign.", "binding_energy": "The 4 functionals span 1.17 eV (32% of r²SCAN+rVV10's value), and agree on the sign.", "top_over_the_free_atom": "The 4 functionals span 0.71 eV (62% of r²SCAN+rVV10's value), and agree on the sign."}, "landing_from_above": {"height_A": 3.66, "nearest_neighbours_A": {"Te": [2.83, 2.83, 2.83]}, "guest_hirshfeld_moment_muB": 1.41, "guest_bader_charge_e": 1.03, "largest_move_of_a_sheet_atom_A": 0.06, "cell_moment_muB": {"r²SCAN+rVV10": 3.0, "HSE06+rVV10": 3.0, "rev-vdW-DF2": 3.0, "RPBE": 3.0}, "highest_filled_and_lowest_empty_level_from_the_upper_vacuum_eV": {"r²SCAN+rVV10": [-3.65, -3.47], "HSE06+rVV10": [-3.74, -3.2]}}, "deepest_minimum": {"height_A": 0.0, "nearest_neighbours_A": {"Mo": [2.57, 3.08, 3.11], "Te": [2.68, 2.68, 3.1, 3.1, 3.11, 3.11]}, "guest_hirshfeld_moment_muB": 0.19, "guest_bader_charge_e": 1.47, "sheet_bonds_opened": ["Mo–Te from 2.72 to 4.75 Å", "Mo–Te from 2.72 to 4.75 Å"], "sheet_bonds_made": ["Mo–Mo from 3.54 to 2.54 Å", "Mo–Te from 4.46 to 2.78 Å", "Mo–Te from 4.46 to 2.78 Å", "Mo–Mo from 3.54 to 2.54 Å"], "largest_move_of_a_sheet_atom_A": 1.9, "cell_moment_muB": {"r²SCAN+rVV10": 1.0, "HSE06+rVV10": 1.0, "rev-vdW-DF2": 1.0, "RPBE": 1.0}, "highest_filled_and_lowest_empty_level_from_the_upper_vacuum_eV": {"r²SCAN+rVV10": [-4.88, -4.34], "HSE06+rVV10": [-5.15, -4.21]}}, "top_of_the_path": {"height_A": 2.31, "nearest_neighbours_A": {"Te": [2.57, 2.65, 2.82], "Mo": [2.71]}, "guest_hirshfeld_moment_muB": 0.01, "guest_bader_charge_e": 1.44, "sheet_bonds_opened": ["Mo–Te from 2.72 to 4.36 Å"], "largest_move_of_a_sheet_atom_A": 1.22, "cell_moment_muB": {"r²SCAN+rVV10": 1.0, "HSE06+rVV10": 1.0, "rev-vdW-DF2": 1.0, "RPBE": 1.0}, "highest_filled_and_lowest_empty_level_from_the_upper_vacuum_eV": {"r²SCAN+rVV10": [-4.2, -3.78], "HSE06+rVV10": [-4.51, -3.72]}, "energy_of_bending_the_sheet_alone_eV": 3.69}, "path": {"about": "From above to below, in r²SCAN+rVV10, without the finer mesh. Energies count from the landing from above, and the images' include the smearing's entropy.", "steps": [{"minimum_eV": 0.0, "height_A": 3.66, "nearest_neighbours_A": {"Te": [2.83, 2.83, 2.83]}}, {"hop": "climbed", "top_eV": 0.67, "images_height_A": [3.66, 3.11, 2.67, 2.31, 1.53, 1.19, 0.81, 0.36, 0.0], "images_eV": [0.0, 0.41, 0.58, 0.67, 0.22, -0.14, -0.82, -1.53, -1.93], "images_cell_moment_muB": [3.0, 1.0, 1.0, 1.0, 1.0, 1.0, 1.0, 1.0, 1.0]}, {"minimum_eV": -1.93, "height_A": 0.0, "nearest_neighbours_A": {"Mo": [2.57, 3.08, 3.11], "Te": [2.68, 2.68, 3.1, 3.1, 3.11, 3.11]}}, {"hop": "a copy of another by symmetry", "top_eV": 0.67, "images_height_A": [-0.0, -0.36, -0.81, -1.19, -1.53, -2.31, -2.67, -3.11, -3.66], "images_eV": [-1.93, -1.53, -0.82, -0.14, 0.22, 0.67, 0.58, 0.41, 0.0], "images_cell_moment_muB": [1.0, 1.0, 1.0, 1.0, 1.0, 1.0, 1.0, 1.0, 3.0]}, {"minimum_eV": 0.0, "height_A": -3.66, "nearest_neighbours_A": {"Te": [2.83, 2.83, 2.83]}}], "higher_paths_tops_eV": [0.82, 0.87]}, "structures": {"about": "Cartesian positions in Å, from r²SCAN+rVV10, of the guest and of 24 of the sheet's atoms about its way.", "cell": [[15.928, 3.065, 0.0], [-10.619, 12.261, 0.0], [0.0, 0.0, 18.0]], "empty": ["Mo 0.00 2.04 0.00", "Te 1.77 1.02 1.80", "Te 1.77 1.02 -1.80", "Te 0.00 4.09 1.80", "Te 0.00 4.09 -1.80", "Mo -3.54 -4.09 0.00", "Te -1.77 -5.11 1.80", "Te -1.77 -5.11 -1.80", "Mo -5.31 -1.02 0.00", "Te -3.54 -2.04 1.80", "Te -3.54 -2.04 -1.80", "Te -5.31 1.02 1.80", "Te -5.31 1.02 -1.80", "Mo 0.00 -4.09 0.00", "Te 1.77 -5.11 1.80", "Mo -1.77 -1.02 0.00", "Te 0.00 -2.04 1.80", "Te 0.00 -2.04 -1.80", "Mo -3.54 2.04 0.00", "Te -1.77 1.02 1.80", "Te -1.77 1.02 -1.80", "Mo 1.77 -1.02 0.00", "Te 3.54 -2.04 1.80", "Te 3.54 -2.04 -1.80"], "landing_from_above": ["Sc -1.76 -1.02 3.69", "Mo 0.04 2.06 0.00", "Te 1.78 1.03 1.82", "Te 1.77 1.03 -1.81", "Te 0.01 4.11 1.80", "Te 0.00 4.09 -1.80", "Mo -3.53 -4.14 0.00", "Te -1.77 -5.12 1.82", "Te -1.77 -5.12 -1.81", "Mo -5.35 -0.99 0.00", "Te -3.59 -2.07 1.79", "Te -3.54 -2.04 -1.76", "Te -5.32 1.03 1.82", "Te -5.32 1.02 -1.81", "Mo -0.01 -4.13 0.00", "Te 1.78 -5.13 1.79", "Mo -1.77 -1.02 0.04", "Te 0.05 -2.07 1.79", "Te 0.00 -2.04 -1.76", "Mo -3.59 2.06 0.00", "Te -1.77 1.08 1.80", "Te -1.77 1.02 -1.76", "Mo 1.81 -0.99 0.00", "Te 3.56 -2.04 1.80", "Te 3.55 -2.04 -1.80"], "deepest_minimum": ["Sc -1.18 -1.34 0.00", "Mo 0.10 2.09 0.00", "Te 1.79 0.98 1.79", "Te 1.79 0.98 -1.79", "Te 0.03 4.12 1.79", "Te 0.03 4.12 -1.79", "Mo -3.52 -4.20 0.00", "Te -1.70 -5.13 1.79", "Te -1.70 -5.13 -1.79", "Mo -5.65 -1.27 0.00", "Te -3.61 -2.13 1.79", "Te -3.61 -2.13 -1.79", "Te -5.29 1.00 1.74", "Te -5.29 1.00 -1.74", "Mo 0.11 -4.17 0.00", "Te 1.84 -5.18 1.80", "Mo -3.41 -0.08 0.00", "Te 0.30 -2.22 2.05", "Te 0.30 -2.22 -2.05", "Mo -3.50 2.46 0.00", "Te -1.74 1.13 1.79", "Te -1.74 1.13 -1.79", "Mo 1.89 -1.07 0.00", "Te 3.63 -2.07 1.81", "Te 3.63 -2.07 -1.81"], "top_of_the_path": ["Sc -1.51 -1.61 2.48", "Mo -0.02 2.00 0.07", "Te 1.80 1.07 1.89", "Te 1.72 0.91 -1.69", "Te 0.00 4.13 1.79", "Te 0.03 4.04 -1.75", "Mo -3.63 -4.06 0.02", "Te -1.81 -5.01 1.91", "Te -1.66 -4.98 -1.62", "Mo -5.48 -1.05 -0.14", "Te -4.03 -2.10 1.80", "Te -3.67 -2.10 -1.89", "Te -5.36 1.02 1.65", "Te -5.30 1.05 -1.87", "Mo 0.20 -4.14 0.27", "Te 1.99 -5.31 1.90", "Mo -2.27 -0.82 0.01", "Te 0.93 -2.42 2.49", "Te -0.13 -1.98 -1.31", "Mo -3.51 2.09 -0.04", "Te -1.84 1.13 1.91", "Te -1.76 1.07 -1.83", "Mo 1.91 -1.04 0.22", "Te 3.87 -2.07 1.81", "Te 3.50 -2.05 -1.74"]}, "run_times": ["relaxation with r²SCAN+rVV10 in our DFT code (3 atoms): 9 s on 8 vCPUs (AMD EPYC).", "starting structures, relaxed by the learned potential PET-MAD-S 1.6 (63 atoms): 33 s on 4 vCPUs (AMD EPYC).", "r²SCAN+rVV10 relaxations in our DFT code, with searches for lower electronic states, 18 runs (63 to 64 atoms): 117 to 2,397 s each on 16 vCPUs (AMD EPYC, Intel Xeon).", "a search for resting places and paths, by the learned potential PET-MAD-S 1.6 (64 atoms): 1,019 s on 8 vCPUs (Intel Xeon).", "r²SCAN+rVV10 climbing elastic band in our DFT code, with a search for lower electronic states at its top, 6 runs (64 atoms): 1,541 to 2,729 s each on 16 vCPUs (AMD EPYC).", "single points in our DFT code, with searches for lower electronic states, by r²SCAN+rVV10, rev-vdW-DF2, RPBE, 5 runs (1 to 64 atoms): 42 to 1,955 s each on 16 vCPUs (AMD EPYC, Intel Xeon).", "HSE06+rVV10 single point in our DFT code, started from r²SCAN+rVV10's, with searches for lower electronic states, 3 runs (64 atoms): 2,169 to 6,725 s each on 16 vCPUs (AMD EPYC).", "single points in our DFT code, with searches for lower electronic states, by r²SCAN+rVV10 (63 atoms): 1,227 s on 16 vCPUs (Intel Xeon).", "HSE06+rVV10 single point in our DFT code, started from r²SCAN+rVV10's, with searches for lower electronic states, 2 runs (1 to 63 atoms): 17 to 39 s each on one H200.", "r²SCAN+rVV10 relaxation of the solid metal in our DFT code (2 atoms): 19 s on 8 vCPUs (AMD EPYC)."]}